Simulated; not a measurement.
{"formula": "Sr2AgGa3", "space_group": "Pmm2", "property": "plasma frequency and Fermi velocity", "method": {"name": "r²SCAN", "program": "The DFT code and BoltzTraP2 26.3.1", "known_error": "In our tests on 28 metals, its plasma frequencies missed the measured ones by 13% in the median and were mostly too high, most of all in the magnets Fe and FeSn, at 1.7 and 2.6 times the measured."}, "notes": ["BoltzTraP2 interpolated the bands from 759 irreducible k-points. The sums over the Fermi surface are at 300 K, without spin–orbit coupling. The plasma frequency is Drude's, unscreened. All electrons are taken to have one mean free path λ, which isn't calculated. Correlations that make electrons heavier are left out.", "These are the figures of the magnetic order that is given, and can change much with that order."], "caution": "The crystal's structure or ground state is in some doubt; see the notes after the results.", "structure": {"cell": {"a": 4.497, "b": 4.393, "c": 7.877}, "sites": [["Sr", "1a", 0, 0, 0], ["Sr", "1b", 0, 0.5, 0.4941], ["Ag", "1c", 0.5, 0, 0.6592], ["Ga", "1c", 0.5, 0, 0.3237], ["Ga", "1d", 0.5, 0.5, 0.1635], ["Ga", "1d", 0.5, 0.5, 0.8401]], "relaxed_in": "r²SCAN", "starting_structure": "a calculated one from the Alexandria database"}, "values": {"plasma_frequency_eV": 3.34, "rms_fermi_velocity_1e5_m_per_s": 6.26, "resistivity_times_mean_free_path_1e-16_ohm_m2": 30.4, "lowest_plasma_frequency_eV": 2.18, "highest_plasma_frequency_eV": 3.83, "resistivity_times_mean_free_path_along_best_axis_1e-16_ohm_m2": 21.5, "resistivity_times_mean_free_path_along_worst_axis_1e-16_ohm_m2": 54.4}, "ground_state": {"method": "r²SCAN", "program": "dft", "energy_above_hull_meV_per_atom": 41, "magnetic_order": "antiferromagnetic"}, "notes_on_the_results": {"notes": ["The plasma frequency is 3.83 eV along b, 3.76 along c and 2.18 along a, with a root mean square of 3.34. On their own k-mesh, these sums have 0.28 states per eV and atom at the Fermi level.", "The resistivity times λ is 21.5 × 10⁻¹⁶ Ω m² along b, 29.6 along c and 54.4 along a, with a harmonic mean of 30.4.", "The remaining notes are on the crystal's structure and ground state.", "Only some starts reach its moments, and DFT often gives such a metal moments that the real one lacks, so this one's may not be real."]}, "run_times": {"this_property": ["r²SCAN single point with band energies, 7 runs (12 atoms, 288 k-points, spin-polarised): from 35 s (bands at 56 k-points) to 2.4 min (bands at 320 k-points) on 16 vCPUs (AMD EPYC), summing to 10 min.", "BoltzTraP2, band interpolation and Boltzmann transport, 4 runs (12 atoms, 12 bands): from 4 s (56 irreducible k-points) to 8 s (759 irreducible k-points) on 4 vCPUs (AMD EPYC), summing to 26 s.", "Together these used 2.7 vCPU-hours."]}}